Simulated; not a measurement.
{"formula": "YMgPd2", "space_group": "Fm-3m", "property": "optical response and colour of a metal", "method": {"name": "r²SCAN", "program": "dft", "known_error": "In our tests on 21 metals, its reflectance near 633 nm missed the measured one by 4 percentage points in the median, but by 19 to 28 in copper, TiN and AuAl₂, and in an earlier test by 38 in VN."}, "notes": ["The spectrum is that of independent particles, without local fields or spin–orbit coupling. The free electrons' damping isn't calculated, but taken as 0.1 eV. The transitions between bands are smeared by 0.1 eV, and their lifetimes, which would smooth peaks and dips, are left out.", "A reflectance is a flat surface's at normal incidence, and the colour is that of its mirror reflection in daylight. They and ε are means over polarisations. The film is free-standing and has that mean ε, and the sunlight is AM1.5G. The sphere is far smaller than the wavelength, and a value for a range is a mean over photon energy. The dip is the lowest clear local minimum from 390 to 750 nm, and its place is only rough.", "The lowest plasmon is taken as the first energy at which ε₁ rises through zero with an ε₂ under 2, or under 5 if that zero is sharp. The strongest peak of energy loss can lie far higher. Over 8 eV ε₁ often grazes zero, so the plasmon can be many eV wide, and another zero could have counted. Its energy hasn't been tested against measurement."], "values": {"unscreened_plasma_energy_of_free_electrons_eV": 6.3, "lowest_plasmon_eV": 11.34, "interband_onset_eV": null, "reflectance_percent": {"450 nm": 31, "550 nm": 52, "633 nm": 58, "650 nm": 68}, "permittivity_at_633_nm": {"ε1": -4.5, "ε2": 4.6}, "dip_in_reflectance": {"wavelength_nm": 410, "reflectance_percent": 27}, "interband_ε2": {"0.5 eV": 127, "0.75 eV": 26, "1 eV": 9.0, "1.25 eV": 4.2, "1.5 eV": 2.5, "2 eV": 5.0, "3 eV": 5.1, "5 eV": 5.1}, "plasmonic_quality_−ε1/ε2_at_633_nm": 0.98, "colour_CIELAB": {"L*": 77, "a*": -4, "b*": 21, "C*": 21}, "sunlight_absorbed_by_an_opaque_piece_percent": 28, "daylight_through_a_10_nm_film_percent": 53, "absorption_of_a_small_sphere_in_water_um2_per_um3": {"400 to 700 nm": 39, "700 to 1350 nm": 2.3}, "mean_interband_ε2_from_800_to_2500_nm": 22}, "structure": {"cell": {"a": 6.717}, "sites": [["Y", "4a", 0, 0, 0], ["Mg", "4b", 0.5, 0.5, 0.5], ["Pd", "8c", 0.25, 0.25, 0.25]], "relaxed_in": "r²SCAN", "starting_structure": "a calculated one from the Alexandria database"}, "ground_state": {"method": "r²SCAN", "program": "dft", "energy_above_hull_meV_per_atom": 28, "magnetic_order": "none"}, "notes_on_the_results": {"notes": ["The mean ε₁ first rises through zero at 2.80 eV, but with an ε₂ of 4.6 that is too damped to count as a plasmon. With such a loss a zero counts only if its width is under a fifth of its energy, and this one's width is 1.09 eV. The lowest zero that is sharp, or has little loss, is the plasmon at 11.34 eV.", "Up to 8 eV, the mean ε₂ of the transitions between bands has local peaks of 6.3 at 2.2 eV, 8.8 at 4.0 eV and 6.2 at 6.0 eV. It is already over 1 at 0.3 eV, the lowest energy that is looked at, so no onset is given. A clear window, in which it stays under 1 just above the plasmon, is looked for only where the plasmon lies under 5 eV.", "Between 0.5 and 5 eV, a small sphere of it in water absorbs with its most prominent peak at 2.56 eV, where its cross-section for each volume is 54 μm² per μm³ and ε is −2.3 + 4.7i. By 5 eV that cross-section has risen further, to 87. The sphere's plasmon needs ε₁ near −3.5 and a small ε₂."]}, "run_times": {"this_property": ["r²SCAN single point with independent-particle optics (4 atoms, 9×9×9 k-mesh, 68 bands, k·p interpolation between the k-points): 26 s on 4 vCPUs (AMD EPYC)."]}}